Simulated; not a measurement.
{"formula": "Rb2KPaI8", "space_group": "P-1", "property": "orbital make-up of the electronic states", "method": {"name": "r²SCAN+rVV10, with Löwdin's projections of the states", "program": "our DFT code", "known_error": "In our tests on 61 crystals, our DFT code and VASP agreed within 0.05 eV on a centre and 1 point on a share nine times in ten, but another choice of orbitals often changes a share by 10 to 60% of itself, and typically moves a centre by 0.1 eV, or by 0.3 for an early metal's d and 0.7 for a metal's p."}, "notes": ["Our DFT code projects the states on free atoms' orbitals, made orthogonal by Löwdin's method, and our own script averages over energy, so counts and shares are approximate.", "A shell's centre is the mean energy of the middle 80% of its filled states, over all its element's atoms, and its marks are the means around their 10% and 90% points. Its count includes its share of the bonds, so a formally empty shell has one too.", "Energies are from the valence-band top, and states are counted down to −12 eV, or −17 for Rb 4p, K 3p, Pa 6d and I 5p. A shell may have gaps between its marks, so its centre is a mean and needn't be a level. Weight in a distant band can pull a mark far out, and the centre too.", "In reality the 5f states of Pa are much changed by spin–orbit coupling and by correlation, which are left out, so their figures are only a rough guide.", "The shares of the highest filled and the lowest empty state are means over any states that are degenerate with them. Those within 0.3 eV can differ, since a flatter band nearby can outweigh that state.", "The rest of the states lies in shells that aren't named, such as most elements' outer s, or in no orbital, as between the atoms. Most metals' empty p shells aren't projected on, so their neighbours' counts and shares take in part of that weight.", "The d shell of Pa is wide enough to take in part of the neighbours' states, so its weight in the filled states can be too high.", "These states are calculated without spin–orbit coupling, which would split I 5p and Rb 4p.", "The remaining notes are on the crystal's structure and ground state.", "Few compounds of Pa have been made, so a missing competing phase is likelier than usual.", "Where empty 5f levels set the gap, that in r²SCAN+rVV10 can be far narrower than a hybrid functional's, and we haven't tested it against measurement.", "With spin–orbit coupling a gap in r²SCAN+rVV10 is usually too narrow, so it needn't be nearer the real one than the gap without."], "caution": "The crystal's structure or ground state is in some doubt; see the notes after the results.", "structure": {"cell": {"a": 7.161, "b": 8.322, "c": 10.333, "alpha": 94.75, "beta": 112.66, "gamma": 100.67}, "sites": [["Rb", "2i", 0.1817, 0.5513, 0.81], ["K", "1a", 0, 0, 0], ["Pa", "1b", 0, 0, 0.5], ["I", "2i", 0.2226, 0.8433, 0.3581], ["I", "2i", 0.2771, 0.3898, 0.1267], ["I", "2i", 0.3242, 1.0018, 0.7877], ["I", "2i", 0.2312, 0.3291, 0.4995]], "relaxed_in": "r²SCAN+rVV10", "starting_structure": "a calculated one from the Alexandria database"}, "values": {"filled_shells": {"Rb 4p": {"electrons_per_atom": 6.0, "centre_eV": -9.91, "lower_mark_eV": -10.1, "upper_mark_eV": -9.7}, "K 3p": {"electrons_per_atom": 6.0, "centre_eV": -13.11, "lower_mark_eV": -13.2, "upper_mark_eV": -13.1}, "Pa 6d": {"electrons_per_atom": 2.8, "centre_eV": null, "lower_mark_eV": null, "upper_mark_eV": -2.0}, "Pa 5f": {"electrons_per_atom": 1.7, "centre_eV": -1.47, "lower_mark_eV": -2.1, "upper_mark_eV": -0.6}, "I 5p": {"electrons_per_atom": 5.3, "centre_eV": -1.49, "lower_mark_eV": -2.9, "upper_mark_eV": -0.3}}, "shares_within_0.3_eV_of_the_valence_band_top_percent": {"I 5p": 95, "Pa 5f": 2, "Pa 6d": 1, "the rest": 2}, "shares_within_0.3_eV_of_the_conduction_band_bottom_percent": {"Pa 5f": 93, "I 5p": 6, "the rest": 1}, "shares_of_the_highest_filled_state_percent": {"I 5p": 97, "Pa 6d": 2, "the rest": 2}, "shares_of_the_lowest_empty_state_percent": {"Pa 5f": 100}}, "ground_state": {"method": "r²SCAN+rVV10", "program": "our DFT code", "energy_above_hull_meV_per_atom": 27, "magnetic_order": "none"}, "notes_on_the_results": {"notes": ["Part of Pa 6d lies far down, among the s bands, which pull its lower mark down to −12.1 eV, and can pull its centre too, which comes out at −3.77 eV, so neither is given as a value.", "The highest energy at which Rb 4p holds most of the states is −9.65 eV, and the next band begins 6.20 eV above that. The highest energy at which K 3p holds most of the states is −13.05 eV, and the next band begins 0.55 eV above that.", "The remaining notes are on the crystal's structure and ground state.", "The crystal's relaxation moved far from the starting structure."]}, "run_times": {"this_property": ["Our DFT code, r²SCAN+rVV10 single point with density of states (12 atoms, 36 k-points, 378-point k-mesh for the density of states): 1.8 min on 16 vCPUs (Intel Xeon)."]}}